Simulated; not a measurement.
{"formula": "RbHg2TiBr8", "space_group": "P-1", "property": "orbital make-up of the electronic states", "method": {"name": "r²SCAN+U+rVV10 (U = 1.4 eV on Ti), with Löwdin's projections of the states", "program": "our DFT code", "known_error": "In our tests on eleven compounds of Cr to Ni, VASP's U, which acts on other orbitals than our DFT code's, gave the d states 1 to 9 points more of the valence edge, in one made the lowest empty state another band's, and moved the d states' centre up by up to 0.4 eV and the anion's p down by up to 0.6 in the five where those were compared, while another choice of orbitals often changes a share by 10 to 60% of itself."}, "notes": ["Our DFT code projects the states on free atoms' orbitals, made orthogonal by Löwdin's method, and our own script averages over energy, so counts and shares are approximate.", "A shell's centre is the mean energy of the middle 80% of its filled states, over all its element's atoms, and its marks are the means around their 10% and 90% points. Its count includes its share of the bonds, so a formally empty shell has one too.", "Energies are from the valence-band top, and states are counted down to −17 eV. A shell may have gaps between its marks, so its centre is a mean and needn't be a level. Weight in a distant band can pull a mark far out, and the centre too.", "The U lowers the filled states of the shell that it acts on and raises the empty ones, so these figures depend on its size.", "The shares of the highest filled and the lowest empty state are means over any states that are degenerate with them. Those within 0.3 eV can differ, since a flatter band nearby can outweigh that state.", "The rest of the states lies in shells that aren't named, such as most elements' outer s, or in no orbital, as between the atoms. At the lowest empty state it is so large that the named shells are a poor description. Most metals' empty p shells aren't projected on, so their neighbours' counts and shares take in part of that weight.", "These states are calculated without spin–orbit coupling, which would split Br 4p, Hg 5d and Rb 4p.", "The remaining notes are on the crystal's structure and ground state.", "In our tests on five chlorides and bromides, the gap in r²SCAN with a U was up to 1.5 eV too narrow.", "r²SCAN+U+rVV10 can choose the wrong magnetic order, or give one to a crystal that really has none.", "A U can give moments to a compound with one d electron that really has none, as it does the metal SrVO₃, and VO₂, whose ions really pair."], "caution": "The crystal's structure or ground state is in some doubt; see the notes after the results.", "values": {"filled_shells": {"Rb 4p": {"electrons_per_atom": 6.0, "centre_eV": -9.99, "lower_mark_eV": -10.0, "upper_mark_eV": -10.0}, "Hg 5d": {"electrons_per_atom": 10.0, "centre_eV": -6.4, "lower_mark_eV": -6.9, "upper_mark_eV": -5.2}, "Ti 3d": {"electrons_per_atom": 2.5, "centre_eV": -1.87, "lower_mark_eV": -5.6, "upper_mark_eV": 0.0}, "Br 4p": {"electrons_per_atom": 5.5, "centre_eV": -2.24, "lower_mark_eV": -4.2, "upper_mark_eV": -1.0}}, "shares_within_0.3_eV_of_the_valence_band_top_percent": {"Ti 3d": 72, "Br 4p": 24, "Hg 5d": 1, "the rest": 3}, "shares_within_0.3_eV_of_the_conduction_band_bottom_percent": {"Ti 3d": 40, "Br 4p": 24, "Hg 5d": 1, "the rest": 35}, "shares_of_the_highest_filled_state_percent": {"Ti 3d": 70, "Br 4p": 27, "Hg 5d": 1, "the rest": 2}, "shares_of_the_lowest_empty_state_percent": {"Br 4p": 28, "Ti 3d": 19, "Hg 5d": 2, "the rest": 51}}, "structure": {"cell": {"a": 6.666, "b": 7.024, "c": 8.918, "alpha": 70.37, "beta": 81.19, "gamma": 83.09}, "sites": [["Rb", "1a", 0, 0, 0], ["Hg", "2i", 0.5103, 0.5214, 0.2188], ["Ti", "1g", 0, 0.5, 0.5], ["Br", "2i", 0.0687, 0.5196, 0.7794], ["Br", "2i", 0.1653, 0.8258, 0.3614], ["Br", "2i", 0.3498, 0.2807, 0.4834], ["Br", "2i", 0.4982, 0.7863, 0.9407]], "relaxed_in": "r²SCAN+U+rVV10 (U = 1.4 eV on Ti)", "starting_structure": "a calculated one from the Alexandria database"}, "ground_state": {"method": "r²SCAN+U+rVV10", "program": "our DFT code", "energy_above_hull_meV_per_atom": 49, "magnetic_order": "antiferromagnetic"}, "notes_on_the_results": {"notes": ["The highest energy at which Rb 4p holds most of the states is −9.95 eV, and the next band begins 2.95 eV above that.", "The remaining notes are on the crystal's structure and ground state.", "The crystal's relaxation moved far from the starting structure.", "The electrons with a U may settle in several states, and this is the lowest that a search found in this cell."]}, "run_times": {"this_property": ["Our DFT code, r²SCAN+U+rVV10 single point with density of states (24 atoms, 36 k-points, 270-point k-mesh for the density of states, spin-polarised): 2.9 min on 16 vCPUs (Intel Xeon)."]}}